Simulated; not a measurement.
{"formula": "K3Ca2SbO6", "space_group": "C2/m", "property": "refractive index and optical absorption", "method": {"name": "r²SCAN by independent particles, moved to HSE06's gap, without excitons, local fields, phonons or spin–orbit coupling", "program": "dft", "known_error": "In our tests on 54 crystals with direct gaps over 1.2 eV, it missed the refractive index measured below the gap by 3% on average, while Abbe numbers were about a quarter too high, and absorption near the edge was often only half the measured."}, "notes": ["If p, d or f levels of Sb form a band edge, spin–orbit coupling mixes them, which can brighten a weak or forbidden transition, though not one that parity forbids.", "The remaining notes are on the crystal's structure and ground state.", "The gap in r²SCAN is typically 20 to 30% too narrow, by our tests."], "values": {"refractive_index_at_long_wavelengths": 1.75, "electronic_permittivity": 3.08, "refractive_index_at_589_nm": 1.78, "refractive_index_at_589_nm_by_polarisation": {"perpendicular to the ab plane": 1.76, "along a": 1.79, "along b": 1.79}, "birefringence_at_long_wavelengths": 0.031, "birefringence_at_589_nm": 0.034, "abbe_number": 41, "onset_of_direct_absorption_at_1_per_μm_eV": 4.84, "onset_above_band_gap_eV": 0.33, "onset_of_direct_absorption_at_10_per_μm_eV": 5.48, "direct_absorption_at_589_nm_per_μm": 0, "efficiency_of_an_ideal_solar_cell_0.5_μm_thick_by_direct_absorption_percent": 0.0}, "structure": {"cell": {"a": 5.857, "b": 10.13, "c": 6.421, "beta": 107.82}, "sites": [["K", "2a", 0, 0, 0], ["K", "4g", 0, 0.3291, 0], ["Ca", "4h", 0, 0.1664, 0.5], ["Sb", "2d", 0, 0.5, 0.5], ["O", "4i", 0.2728, 0, 0.6854], ["O", "8j", 0.207, 0.3548, 0.6846]], "relaxed_in": "r²SCAN", "starting_structure": "a calculated one from the Alexandria database"}, "ground_state": {"method": "r²SCAN", "program": "dft", "energy_above_hull_meV_per_atom": 0, "magnetic_order": "none"}, "notes_on_the_results": {"notes": ["Every transition is moved up by 1.04 eV, which makes the least direct gap 4.71 eV, as in HSE06. The band gap in HSE06 is 4.51 eV, and without phonons nothing is absorbed between the two.", "The transition across r²SCAN's least direct gap, at Γ, is forbidden or nearly so: its Kane energy 2|p|²/m is under 0.01 eV. The first transition at that point whose mean Kane energy is 1 eV or more lies 0.14 eV higher.", "The polarisations' onsets lie close together: their spread, from where one reaches 1 per μm to where all do, is 0.04 eV.", "Up to 12 eV, the mean ε₂, smoothed by 0.1 eV, has peaks of 1.7 at 6.6 eV and 6.5 at 9.3 eV.", "The onsets share the error of HSE06's gap. In our tests on crystals other than halides to which it gave 4 to 6 eV, HSE06 missed 14 measured band gaps by 0.4 eV on average, nearly always too narrow, and 28 edges of absorption by as much, either way."]}, "run_times": {"this_property": ["HSE06 single point with band energies (12 atoms, 30 k-points, bands at 6 k-points): 8 s on 16 vCPUs (AMD EPYC).", "r²SCAN single point with independent-particle optics (12 atoms, 100 k-points, 98 bands, k·p interpolation between the k-points): 65 s on 4 vCPUs (Intel Xeon).", "r²SCAN single point with independent-particle optics (12 atoms, 100 k-points, 1 k-point for the optics, 32 empty bands): 27 s on 4 vCPUs (Intel Xeon).", "Together these used 8.3 vCPU-minutes."]}}